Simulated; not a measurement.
{"formula": "LaRu3Si7", "space_group": "R-3c", "property": "relaxed structure and formation energy", "method": {"name": "r²SCAN", "program": "dft", "known_error": "On alloys and other crystals with few anions or none in our tests, it missed measured formation enthalpies by 0.05 eV per atom and volumes by 1.5% on average. Its competing phases and elements may have used any of our builds. Put on one zero, their energies agreed within 0.13 meV per atom in nine of ten, but about one magnetic run in fifty ended in another state."}, "notes": ["A learned potential took the relaxation's first steps, and DFT finished it. No distortion of lower symmetry was looked for, except any that an order of spins or orbitals brings, so the crystal may be unstable against one.", "The hull is built from a list of measured and predicted phases of these elements, in the same method. Most of those were relaxed by a learned potential and then loosely by DFT, which in a few left the potential's cell as it was.", "In our tests the cohesive energies of 22 transition metals missed by 0.4 eV per atom on average, and a compound carries its elements' errors in proportion.", "The states at the Fermi level are averaged over about 0.1 eV.", "A label such as Si1 counts that element's sites, in the structure's order.", "The formation energy is relative to double hcp La, hcp Ru and diamond Si.", "Our list of phases has no other structure of this formula, so none was compared."], "structure": {"cell": {"a": 7.675, "c": 20.108}, "sites": [["La", "6b", 0, 0, 0], ["Ru", "18e", 0.33, 0, 0.25], ["Si", "6a", 0, 0, 0.25], ["Si", "36f", 0.0056, 0.1954, 0.1404]], "relaxed_in": "r²SCAN", "before_relaxation": {"source": "a calculated one from the Alexandria database", "space_group": "R-3c", "cell": {"a": 7.692, "c": 20.238}, "sites": [["La", "6b", 0, 0, 0], ["Ru", "18e", 0.3286, 0, 0.25], ["Si", "6a", 0, 0, 0.25], ["Si", "36f", 0.0068, 0.1977, 0.1398]]}}, "values": {"formation_energy_eV_per_atom": -0.51, "energy_above_hull_meV_per_atom": 132, "cohesive_energy_eV_per_atom": 5.56, "band_gap_eV": 0.0, "states_at_fermi_level_per_eV_per_atom": 0.32, "unenhanced_sommerfeld_coefficient_mJ_per_K2_per_mol_of_atoms": 0.74, "density_g_per_cm3": 6.2, "volume_Å3_per_atom": 15.54, "magnetic_order": "none", "dimensions_of_bonding": 3, "is_polar": false, "nearest_neighbours_Å": {"Ru–Si": 2.44, "La–Ru": 3.07}, "neighbours": {"La": "6 Ru at 3.07 Å and 12 Si (6 at 3.19 and 6 at 3.25 Å)", "Ru": "7 Si (2 at 2.44, 2 at 2.49 and 3 at 2.53 Å) and 2 La at 3.07 Å", "Si1": "3 Ru at 2.53 Å and 6 Si at 2.65 Å", "Si2": "3 Ru (1 at 2.44, 1 at 2.49 and 1 at 2.53 Å), 5 Si at 2.56 to 2.94 Å and 2 La at 3.19 and 3.25 Å"}, "lowest_mixture_of_other_formulas": [{"formula": "RuSi2", "space_group": "Cmce", "share_of_atoms": 0.682, "formation_energy_eV_per_atom": -0.566, "structure_is_from": "the Materials Project"}, {"formula": "LaRuSi2", "space_group": "P2_1/m", "share_of_atoms": 0.182, "formation_energy_eV_per_atom": -0.882, "structure_is_from": "the Materials Project"}, {"formula": "LaSi2", "space_group": "I4_1/amd", "share_of_atoms": 0.136, "formation_energy_eV_per_atom": -0.705, "structure_is_from": "the Materials Project"}], "energy_above_that_mixture_meV_per_atom": 132}, "notes_on_the_results": {"notes": ["No lower state came from starting with parallel spins."]}, "run_times": {"relaxation_and_ground_state": ["The learned potential PET-MAD, first guess at the structure, which DFT may not use (22 atoms): 12 s on 4 vCPUs (Intel Xeon).", "r²SCAN single point, 2 runs (22 atoms): 16 s (100 k-points, light settings) and 17 s (3×3×3 k-mesh, spin-polarised) on 4 vCPUs (Intel Xeon).", "r²SCAN single point, 3 runs (22 atoms): from 5 s to 6 s (both of those: 100 k-points, spin-polarised, light settings) on 16 vCPUs (AMD EPYC), summing to 17 s.", "r²SCAN relaxation (22 atoms, 5×5×5 k-mesh, 6 steps): 34 s on 16 vCPUs (Intel Xeon).", "r²SCAN single point with band energies (22 atoms, 5×5×5 k-mesh, bands at 90 k-points): 12 s on 16 vCPUs (AMD EPYC).", "Together these used 20 vCPU-minutes."]}}